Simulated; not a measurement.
{"formula": "CaMnPtGe2", "space_group": "I-4m2", "property": "magnetocrystalline anisotropy and orbital moments", "method": {"name": "r²SCAN with spin–orbit coupling, in the projected form, by second variation, summed by tetrahedra", "program": "dft", "known_error": "On 20 ferromagnetic metals in our tests, given their measured structures and orders, it had the measured easy direction for 16 and the anisotropy constant within a factor of two for 10, but another order can reverse its sign. r²SCAN has no unique form for spins that can tilt. On 60 random magnets with small cells, in the DFT code but with smearing, older PAW data and coarser k-meshes, the spin–orbit part in its multicollinear form, which we trust less, differed from the projected form's by a median of 21%, and had the other sign for 6. In the projected form, second variation came within 10% of self-consistent runs for 56 of the 58 of those that had both."}, "notes": ["In the calculated order, spins are opposed in half of the Mn–Mn pairs at 4.12 Å and in all at 5.82 Å. The real crystal's pattern can be another.", "With so heavy an element, second variation can be a third off a self-consistent result.", "The anisotropy is for 0 K, and includes the dipolar energy. We haven't tested the orbital moments against measurements.", "The remaining notes are on the crystal's structure and ground state.", "r²SCAN can give a metal moments that are too large, or that the real one lacks, and can choose the wrong order."], "caution": "The crystal's structure or ground state is in some doubt; see the notes after the results.", "structure": {"cell": {"a": 4.117, "c": 10.857}, "sites": [["Ca", "2a", 0, 0, 0], ["Mn", "2c", 0, 0.5, 0.25], ["Pt", "2d", 0, 0.5, 0.75], ["Ge", "4e", 0, 0, 0.3855]], "relaxed_in": "r²SCAN", "starting_structure": "a calculated one from the Alexandria database"}, "values": {"anisotropy_constant_MJ_per_m3": 1.46, "anisotropy_energy_meV_per_magnetic_atom": 0.84, "easy_axis": "[1 0 0.05]", "hard_axis": "[1 0 −3]", "direction_is_clear_of_the_k_point_error": true, "orbital_moments_μB": {"spins along [1 0 0.05]": {"Mn": 0.027}, "spins along b": {"Mn": 0.011}}}, "ground_state": {"method": "r²SCAN", "program": "dft", "energy_above_hull_meV_per_atom": 0, "magnetic_order": "antiferromagnetic"}, "notes_on_the_results": {"notes": ["Spin–orbit coupling is added to the collinear state by second variation. In r²SCAN the spin moments within atomic spheres are Mn ±3.69; Ge ±0.08 and 0.00 μB.", "The easiest direction is [1 0 0.05]. Spins along b cost 0.84 meV per magnetic atom more, and along [1 0 −3], the hardest, 1.72. The barrier between the first two is K = 1.46 MJ/m³, to within about 0.17 from the k-points and how they are summed. The order has less symmetry than the crystal, and this is for the domain whose spins are reversed by the shortest step along a and kept by that along b.", "In meV per magnetic atom, the energy along b less that along [1 0 0.05] is made of +1.08 from spin–orbit coupling in second variation with smearing, −0.19 from removing the smearing and −0.06 from the dipolar fields between the atoms (without a sample's shape). Half the change in each element's spin–orbit energy is Ca +0.00, Mn +0.10, Pt +1.30, Ge −0.19. That splits what two elements cause together equally between them, and would add up to the first part if second order were exact.", "Orbital moments are means over a site's atoms, projected on orthogonalised (Löwdin) atomic orbitals, in second variation, and positive where parallel to the atom's spin.", "The dipolar part is summed over the spin density of the run without spin–orbit coupling. It leaves out each atom's field on itself, taking an atom to be all the points that lie nearest to it.", "In its projected form, r²SCAN sees the spin density only along the direction that is being tested, so a tilt of the spins away from that direction has no exchange field.", "The finest k-mesh has 6,480 points. The directions' energies are summed on it by tetrahedra, which have no smearing but converge more slowly with the k-mesh. The density, the spin and orbital moments and the elements' shares have a Gaussian smearing of 0.1 eV. The PAW data and the cutoff, of 627 eV, are the defaults of the DFT code.", "The remaining notes are on the crystal's structure and ground state.", "In its magnetic order, a distortion strains the crystal by up to 0.4%, which is averaged out in the structure that is given."]}, "run_times": {"this_property": ["r²SCAN single point (10 atoms, 240 k-points, spin-polarised): 27 s on 8 vCPUs (Intel Xeon).", "NumPy and SciPy, dipolar sum over the spin density: 4 s on 8 vCPUs (Intel Xeon).", "r²SCAN single point with force-theorem magnetic anisotropy, continued from the converged state, 2 runs (10 atoms, 240 k-points, spin-polarised): 7.2 min (1,920-point k-mesh for the non-self-consistent bands) and 21 min (6,480-point k-mesh for the non-self-consistent bands) on 8 vCPUs (Intel Xeon).", "Together these used 3.8 vCPU-hours."]}}